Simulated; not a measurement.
{"formula": "Ca4MgZn", "space_group": "F-43m", "property": "magnetic moments under pressure", "method": {"name": "r²SCAN, from cells of slightly less and more volume with the shape and atoms relaxed, at 0 K", "program": "dft", "known_error": "In our tests of r²SCAN on three strongly magnetic metals, the net moment's fall with pressure was within 12% of the measured one in two of them, but three times too small in YFe₂, and in 29 crystals whose d ln m/d ln V was 1 or more, another meta-GGA found no magnetic order in half, and typically differed by a factor of two in the rest."}, "caution": "The crystal's structure or ground state is in some doubt; see the notes after the results.", "structure": {"cell": {"a": 14.736}, "sites": [["Ca", "16e", 0.1011, 0.1011, 0.1011], ["Ca", "24f", 0.3087, 0, 0], ["Ca", "24g", 0.5551, 0.25, 0.25], ["Mg", "16e", 0.3271, 0.3271, 0.3271], ["Zn", "16e", 0.8926, 0.8926, 0.8926]], "relaxed_in": "r²SCAN", "starting_structure": "a guess, made by putting other elements into another crystal's structure, and relaxing or resizing it with learned potentials"}, "values": {"log_moment_slope_with_log_volume": -0.9, "hydrostatic_bulk_modulus_GPa": 24.6}, "ground_state": {"method": "r²SCAN", "program": "dft", "energy_above_hull_meV_per_atom": 0, "magnetic_order": "ferromagnetic"}, "notes_on_the_results": {"notes": ["With 2% less and more volume (steps of 0.02 in ln V), and the shape and atoms relaxed, in the same magnetic order, the pressure changes by +0.51 and −0.47 GPa, which is a bulk modulus of 24.6 GPa.", "The integral of the spin density's size, which is 0.18 μB per atom, changes by +1.81% when squeezed and by −1.77% when stretched, so d ln m/d ln V is −0.90. The net moment changes by +0.012 and −0.012 μB per formula unit.", "The remaining notes are on the crystal's structure and ground state.", "Learned potentials relaxed some other structures of this formula and put them higher, and DFT didn't calculate them, so one may still be lower.", "DFT often gives a metal weak moments that the real one lacks, so this one's may not be real."]}, "run_times": {"this_property": ["r²SCAN relaxation in a fixed cell, 3 runs (24 atoms, 5×5×5 k-mesh, spin-polarised): from 2.4 min to 3.1 min (both of those: 3 steps) on 16 vCPUs (AMD EPYC), summing to 8.0 min."]}}